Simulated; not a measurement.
{"formula": "Bi2SnO5", "space_group": "Pnma", "property": "electric field gradients and quadrupole couplings", "method": {"name": "r²SCAN", "program": "dft", "known_error": "In our tests on 74 crystals, 83 quadrupole couplings of various elements lay typically 10% from the measured ones, and within 25% four times in five, though small ones can be far off."}, "notes": ["The gradients are for atoms at rest. Vzz is the tensor's principal value of largest size. A coupling is the size of eQVzz/h, for the isotope's tabulated quadrupole moment Q (Stone, IAEA, INDC(NDS)-0833, 2021, and for Bi arXiv:2503.19488). A site's number counts its element's sites in the structure's order. The gradients are calculated with harder PAW data than usual, which can change the gradients at elements other than Bi by about a tenth.", "Spin–orbit coupling is left out, which can move the gradients at and beside Bi and Sn. In our tests it moved some heavy elements' by next to nothing, and Bi's in Bi₂Se₃ by over half.", "The remaining notes are on the crystal's structure and ground state.", "The gap in r²SCAN is typically 20 to 30% too narrow, by our tests.", "With spin–orbit coupling a gap in r²SCAN is usually too narrow, so it needn't be nearer the real one than the gap without."], "caution": "Some of these results are doubtful; see the notes after them.", "values": {"sites": {"Bi1": {"Vzz_1e21_V_per_m2": 26.8, "asymmetry": 0.77, "Vzz_axis": "at 89° to its shortest bond (to O)", "isotope": "209Bi", "quadrupole_coupling_size_MHz": 274, "highest_NQR_line_MHz": 43.4}, "Bi2": {"Vzz_1e21_V_per_m2": -49.3, "asymmetry": 0.24, "Vzz_axis": "towards a neighbouring O", "isotope": "209Bi", "quadrupole_coupling_size_MHz": 503, "highest_NQR_line_MHz": 83.4}, "Sn": {"Vzz_1e21_V_per_m2": 7.67, "asymmetry": 0.46}, "O1": {"Vzz_1e21_V_per_m2": -8.73, "asymmetry": 0.22, "isotope": "17O", "quadrupole_coupling_size_MHz": 5.41, "highest_NQR_line_MHz": 1.61}, "O2": {"Vzz_1e21_V_per_m2": -5.1, "asymmetry": 0.55, "isotope": "17O", "quadrupole_coupling_size_MHz": 3.16, "highest_NQR_line_MHz": 0.9}, "O3": {"Vzz_1e21_V_per_m2": 4.8, "asymmetry": 0.85, "isotope": "17O", "quadrupole_coupling_size_MHz": 2.97, "highest_NQR_line_MHz": 0.805}, "O4": {"Vzz_1e21_V_per_m2": 3.13, "asymmetry": 0.95, "isotope": "17O", "quadrupole_coupling_size_MHz": 1.94, "highest_NQR_line_MHz": 0.516}, "O5": {"Vzz_1e21_V_per_m2": -7.99, "asymmetry": 0.66, "isotope": "17O", "quadrupole_coupling_size_MHz": 4.95, "highest_NQR_line_MHz": 1.38}}}, "structure": {"cell": {"a": 8.05, "b": 3.823, "c": 15.898}, "sites": [["Bi", "4c", 0.1333, 0.25, 0.079], ["Bi", "4c", 0.1758, 0.25, 0.7461], ["Sn", "4c", 0.0968, 0.25, 0.4261], ["O", "4c", 0.226, 0.25, 0.3159], ["O", "4c", 0.308, 0.25, 0.4972], ["O", "4c", 0.3749, 0.25, 0.1429], ["O", "4c", 0.3989, 0.25, 0.6717], ["O", "4c", 0.4351, 0.25, 0.9577]], "relaxed_in": "r²SCAN", "starting_structure": "a calculated one from the Alexandria database"}, "ground_state": {"method": "r²SCAN", "program": "dft", "energy_above_hull_meV_per_atom": 87, "magnetic_order": "none"}, "notes_on_the_results": {"notes": ["By Löwdin's projections, Bi1's p orbital along the axis of Vzz holds 0.50 electrons, and the two across it 0.56 each on average; Bi2's p orbital along the axis of Vzz holds 0.60 electrons, and the two across it 0.50 each on average. These counts move charge from anions to cations, so they compare only between sites with like neighbours, and to about 0.03 electron. In our tests an imbalance of under 0.2 electron followed the gradient poorly.", "Where the asymmetry is near 1, Vzz's sign and axis say little.", "The remaining notes are on the crystal's structure and ground state.", "The ground state's band edges weren't searched for again with spin–orbit coupling, so its gap with that may be too wide."]}, "run_times": {"this_property": ["r²SCAN single point with electric field gradients (32 atoms, 80 k-points, 800 eV cutoff): 48 s on 16 vCPUs (AMD EPYC).", "r²SCAN single point (32 atoms, 80 k-points): 24 s on 16 vCPUs (AMD EPYC).", "Together these used 19 vCPU-minutes."]}}